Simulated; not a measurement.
{"formula": "Mn2Ni9Zn", "space_group": "P4/mmm", "property": "magnetic ground state among collinear orders", "method": {"name": "r²SCAN", "program": "dft", "known_error": "On metals of V to Ni other than oxides and halides in our tests, it told rightly whether a magnet has a net moment or is an antiferromagnet in 82 of 96, made strong magnets' net moments 14% too large on average, and gave moments to 13 of 22 that have no magnetic order. Its competing phases and elements may have used any of our builds. Put on one zero, their energies agreed within 0.13 meV per atom in nine of ten, but about one magnetic run in fifty ended in another state."}, "notes": ["The moments are spins alone, and a site's is that within a sphere whose radius is about 0.4 of its atom's shortest bond.", "A label such as Ni1 counts that element's sites, in the structure's order.", "Moments that are too large can reverse the polarisation's sign, as they do in iron.", "In our tests r²SCAN made most magnetic metals' net moments too large, a few by over half. A weak moment can be several times too large, and even a large one may not be real."], "caution": "Some of these results are doubtful; see the notes after them.", "values": {"magnetic_order": "ferromagnetic", "kind_of_order_is_decided_in_this_method": true, "net_moment_μB_per_formula_unit": 12.05, "magnetisation_T": 1.05, "site_moments_μB": {"Mn": 3.51, "Ni1": 0.43, "Ni2": 0.74, "Ni3": 0.73, "Ni4": 0.56, "Zn": -0.04}, "spin_polarisation_at_fermi_level_percent": -35, "list_of_orders": [{"order": "parallel spins", "energy_meV_per_magnetic_atom": 0}, {"order": "spins opposed in none of the Mn–Mn pairs at 3.55 Å, none at 5.02 Å and all at 7.02 Å", "energy_meV_per_magnetic_atom": 8.0}, {"order": "spins opposed in 1/5 of the Mn–Mn pairs at 3.55 Å, 3/8 at 5.02 Å and none at 7.02 Å", "energy_meV_per_magnetic_atom": 39}, {"order": "spins opposed in 1/5 of the Mn–Mn pairs at 3.55 Å, half at 5.02 Å and none at 7.02 Å", "energy_meV_per_magnetic_atom": 42}, {"order": "spins opposed in all of the Mn–Mn pairs at 3.55 Å, none at 5.02 Å and all at 7.02 Å", "energy_meV_per_magnetic_atom": 87}]}, "structure": {"cell": {"a": 3.549, "c": 10.574}, "sites": [["Mn", "2g", 0, 0, 0.332], ["Ni", "1c", 0.5, 0.5, 0], ["Ni", "2e", 0, 0.5, 0.5], ["Ni", "2h", 0.5, 0.5, 0.3324], ["Ni", "4i", 0, 0.5, 0.1655], ["Zn", "1a", 0, 0, 0]], "relaxed_in": "r²SCAN", "starting_structure": "a calculated one from the Alexandria database"}, "ground_state": {"method": "r²SCAN", "program": "dft", "energy_above_hull_meV_per_atom": 9}, "notes_on_the_results": {"notes": ["By their coarse meshes of k-points, the list's energies can be several meV off.", "The polarisation is averaged over about 0.1 eV, and is negative since it favours the minority spin.", "This is the lowest state found from 14 collinear starts. The list's distances and energies, per magnetic atom, are from rougher runs with fewer k-points, on the structure relaxed from parallel spins. With the two compared states relaxed and with the full k-points, the best other state lies 6.3 meV per magnetic atom higher. The list leaves out further states, from +60 up. The atoms that count as magnetic here are all of the Mn and 8/9 of the Ni."]}}